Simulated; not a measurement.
{"subject": "A step of wet etching: the Si–O bond of Si(OSiH₃)₂F–OSiH₃, attacked in water by H₃O⁺ (hydrolysis), with 3 further water molecules", "context": "The cluster is a free molecule that stands for one site of SiO₂, with no lattice to hold it. The etchant is met in acid baths. Clusters and etchants are crossed systematically, so this needn't be a workable etch, and one step's rate isn't a film's etch rate.", "cluster_smiles": "F[Si:1](O[SiH3])(O[SiH3])[O:2][SiH3]", "etchant_smiles": "[OH3+:3]", "numbered_atoms": "1 is the centre, 2 leaves it, and 3 or an atom like it attacks. Protons on N, O, S and halogens are free to move, so the names are of the starting forms.", "total_charge": 1, "method": {"search": "A learned potential (OrbMol-v2), with a correction for the solvent that we fitted to DFT, searched at random for the complexes, intermediates and saddles, with protons passing directly or by way of the other molecules. It kept only paths on which the named etchant breaks the named bond, though a water may bind the centre too, and which leave the cluster's other bonds whole. So an attack by another of the molecules, on another bond or on a capping group may be faster. Most of that search ran on a quicker network that we taught to copy the potential, which then refined the lowest. All structures are closed shells, so no path by way of radicals, or of the solid's own electrons and holes, was searched.", "structures_and_vibrations": "B3LYP-D4 in PySCF, in a C-PCM continuum of water with SMD's radii (but at least 2 Å for metals), then converged the lowest candidates, followed each saddle downhill to both its ends by relaxations in short steps, and gave the vibrations, by differences of its forces. Its basis is def2-SVP on H to F, and def2-TZVP on heavier atoms without the main groups' f functions, with diffuse functions on N, chalcogens and halogens. Every structure, vibration and energy here is from DFT or beyond. ", "energies": "Final energies are single points by PySCF, in the def2-TZVPD basis with density fitting, in SMD's continuum of water at 25 °C, with SMD18's radii for Br and I and at least 2 Å for each metal. Elements past Kr have def2's scalar-relativistic core potentials, and there is no other relativity, no spin–orbit coupling and no counterpoise correction. The second continuum is C-PCM, with 1.2 times the van der Waals radii (1.32 Å for H, and at least 2.4 Å for metals) and no surface tensions. The values in a vacuum are on the same structures. There most ions with two or more negative charges don't bind their last electrons, which only the basis holds in. CCSD(T) is a composite estimate of its basis limit in a vacuum, with ωB97M-V's solvation energy added: Hartree–Fock in quadruple zeta, MP2's correlation extrapolated from triple and quadruple zeta (both by PySCF), and Psi4's DLPNO-CCSD(T) less its local MP2 in triple zeta, with its normal cut-offs, but for a tight one on pairs and looser ones on triples. The bases are jun-cc-pV(n+d)Z for H, B to F and Al to Cl, cc-pwCVnZ for the d block, and aug-cc-pwCVnZ less its highest diffuse shell for the heavier p block, with core potentials from Cu on. The d block's outer cores and the heavier p block's d shells are correlated, and other cores are frozen. On 14 small reactions of ours, the local approximation was 0.014 eV (0.6% of their mean size) from canonical CCSD(T) on average, and at most 0.04 eV (3%), and bound every complex a little too weakly.", "charges_and_bond_orders": "Charges, Wiberg's bond orders (both in intrinsic atomic orbitals) and frontier levels are ωB97M-V's in SMD. Atoms are numbered by their lines in that point's own structure, and angles are in degrees.", "free_energies": "A free energy adds to each method's energy the zero-point and thermal terms of a rigid rotor and harmonic oscillator, with Grimme's free-rotor entropy for soft modes, at 1 mol/L. Each state is the lowest arrangement that was found for it, with no symmetry number or entropy of conformers, so values are for one bond. Changes of conformer and of hydrogen bonds, the moves of protons away from an intermediate's centre or within the reactants' and products' complexes, and a metal's uptake of water are all taken to be fast.", "barriers_and_rates": "The barrier is the largest rise in free energy along the path, from the separate reactants, their complex, or any intermediate that is reached before that rise's top. B3LYP-D4, with estimated thermal terms, judges which minima off the path are so reached. But where such a minimum seemed deep enough to raise the barrier, and its way in lay within about 30 kJ/mol of that top, ωB97M-V at 25 °C settles it for all methods. Every method's barrier is along the path that is lowest by ωB97M-V, which needn't be its own lowest. Rates are Eyring's, with no tunnelling or recrossing. The continuum is that of pure water at 25 °C at every temperature, which is a rough stand-in for a hot or concentrated bath, and its own entropy is counted in the energy. Bringing molecules together costs a gas's entropy here, so a barrier from the separate reactants probably grows too fast with temperature, by roughly 15 kJ/mol in 100 K, and these rates give no reliable activation energy."}, "known_errors": "These calculations missed their check against measurements, in every method. On 31 measured rates of molecules in water, ωB97M-V's barriers are 13 kJ/mol (17%) off on average, which is over a hundredfold in rate. It orders 49 of 53 clearly different pairs of molecules' rates rightly, but its differences are about as far off as the measured ones are large. Against 19 etch rates of Si, Ge and their compounds, each taken as one site's barrier, it's 27 kJ/mol (30%) off, and orders only 16 of 21 clear pairs rightly, so it doesn't predict selectivities. Its 22 activation energies are 30 kJ/mol (51%) too low on average. No molecule tested an oxidation, fluoride's attack on Si, or any bond of Si or Ge but Si–O, and nothing tested HfO₂, ZrO₂, a low-k film or any III–V compound but AlN. For Si–O bonds, ωB97M-V's barriers are 13 kJ/mol (19%) too high on average for four methylsiloxanes with H₃O⁺ and OH⁻, but 30 (30%) too low against six etch rates of silica. H₃O⁺ has to stay beside the bond, and one of its own few waters attacks, so its barrier is probably higher than in a bath. Water's own path also runs in such a bath, so a barrier above water's doesn't mean that this etchant slows the step. In our own tests, three new searches in place of the one, with an earlier and less thorough way of following them up, moved 102 barriers by 4 kJ/mol (6%) on average, 13 of them by over 10, and by at most 26. Converging and vibrating the structures again in a triple-zeta basis on every atom moved 21 smaller cases' barriers by 1.2 kJ/mol (1.4%) on average, and by at most 4. The forces leave out the grid's response. Adding it, on a finer grid, moved 34 structures' free energies by 0.3 kJ/mol on average (0.4% of a typical barrier), and by at most 3.", "separate_reactants": {"about": "The zero of every level is the cluster alone at 1 mol/L, and the etchant together with its waters at 1 mol/L, each in the continuum.", "cluster": {"centre": "Si2", "centre's_charge": 2.02, "centre's_neighbours": [{"atoms": "Si2–O7", "group": "O(Si), which leaves", "length_ang": 1.605, "bond_order": 0.75, "charge": -1.02, "hydrogen_bonds_accepted": 0}, {"atoms": "Si2–F1", "group": "F", "length_ang": 1.605, "bond_order": 0.63, "charge": -0.58, "hydrogen_bonds_accepted": 0, "angle_from_the_leaving_atom": 107}, {"atoms": "Si2–O3", "group": "O(Si)", "length_ang": 1.606, "bond_order": 0.75, "charge": -1.02, "hydrogen_bonds_accepted": 0, "angle_from_the_leaving_atom": 112}, {"atoms": "Si2–O5", "group": "O(Si)", "length_ang": 1.606, "bond_order": 0.75, "charge": -1.02, "hydrogen_bonds_accepted": 0, "angle_from_the_leaving_atom": 112}], "highest_filled_eV": -11.24, "lowest_empty_eV": 0.705}, "etchant_with_its_waters": {"molecules": "H₃O⁺ + 3 H₂O", "highest_filled_eV": -12.24, "imaginary_modes_counted_as_real_per_cm": ["30i"]}}, "mechanism": "associative: the centre takes a new group, and the bond breaks afterwards", "lowest_path_found": [{"point": "the reactants' complex", "molecules": "Si₄H₉O₃F + H₃O⁺ + 3 H₂O", "energy_without_thermal_terms_by_ωB97M-V_kJ_per_mol": -32.3, "centre": "Si2", "centre's_charge": 2.0, "centre's_neighbours": [{"atoms": "Si2–O7", "group": "O(Si), which leaves", "length_ang": 1.622, "bond_order": 0.72, "charge": -1.01, "hydrogen_bonds_accepted": 1}, {"atoms": "Si2–F1", "group": "F", "length_ang": 1.606, "bond_order": 0.63, "charge": -0.58, "hydrogen_bonds_accepted": 0, "angle_from_the_leaving_atom": 106}, {"atoms": "Si2–O3", "group": "O(Si)", "length_ang": 1.602, "bond_order": 0.76, "charge": -1.01, "hydrogen_bonds_accepted": 0, "angle_from_the_leaving_atom": 112}, {"atoms": "Si2–O5", "group": "O(Si)", "length_ang": 1.6, "bond_order": 0.76, "charge": -1.01, "hydrogen_bonds_accepted": 0, "angle_from_the_leaving_atom": 111}]}, {"point": "saddle 1", "what": "Between the two ends of its descents, Si2–O10 forms.", "unstable_mode_per_cm": "100i", "that_mode_mostly_changes": ["Si2–O10"], "free_energy_at_25_C_kJ_per_mol": {"ωB97M-V": 76.4, "PBE0-D3(BJ)": 80.5, "r²SCAN-D4": 75.3, "LC-ωPBE-D3(BJ)": 80.2, "CCSD(T)": 87.0, "ωB97M-V in C-PCM": 85.8}, "energy_without_thermal_terms_by_ωB97M-V_kJ_per_mol": -2.1, "centre": "Si2", "centre's_charge": 1.94, "centre's_neighbours": [{"atoms": "Si2–O7", "group": "O(Si), which leaves", "length_ang": 1.638, "bond_order": 0.7, "charge": -1.0, "hydrogen_bonds_accepted": 1}, {"atoms": "Si2–F1", "group": "F", "length_ang": 1.655, "bond_order": 0.56, "charge": -0.6, "hydrogen_bonds_accepted": 0, "angle_from_the_leaving_atom": 98}, {"atoms": "Si2–O3", "group": "O(Si)", "length_ang": 1.622, "bond_order": 0.74, "charge": -1.01, "hydrogen_bonds_accepted": 0, "angle_from_the_leaving_atom": 116}, {"atoms": "Si2–O5", "group": "O(Si)", "length_ang": 1.621, "bond_order": 0.74, "charge": -1.01, "hydrogen_bonds_accepted": 0, "angle_from_the_leaving_atom": 118}, {"atoms": "Si2–O10", "group": "OH₂", "length_ang": 2.269, "bond_order": 0.2, "charge": -0.72, "hydrogen_bonds_accepted": 0, "angle_from_the_leaving_atom": 81}]}, {"point": "intermediate 1", "what": "an adduct", "molecules": "Si₄H₁₁O₄F + H₃O⁺ + 2 H₂O", "free_energy_at_25_C_kJ_per_mol": {"ωB97M-V": 73.4, "PBE0-D3(BJ)": 76.5, "r²SCAN-D4": 70.7, "LC-ωPBE-D3(BJ)": 75.5, "CCSD(T)": 84.6, "ωB97M-V in C-PCM": 85.9}, "energy_without_thermal_terms_by_ωB97M-V_kJ_per_mol": -6.2, "centre": "Si2", "centre's_charge": 1.92, "centre's_neighbours": [{"atoms": "Si2–O7", "group": "O(Si), which leaves", "length_ang": 1.635, "bond_order": 0.72, "charge": -1.01, "hydrogen_bonds_accepted": 0}, {"atoms": "Si2–F1", "group": "F", "length_ang": 1.681, "bond_order": 0.53, "charge": -0.61, "hydrogen_bonds_accepted": 0, "angle_from_the_leaving_atom": 96}, {"atoms": "Si2–O3", "group": "O(Si)", "length_ang": 1.652, "bond_order": 0.68, "charge": -1.0, "hydrogen_bonds_accepted": 1, "angle_from_the_leaving_atom": 120}, {"atoms": "Si2–O5", "group": "O(Si)", "length_ang": 1.636, "bond_order": 0.72, "charge": -1.01, "hydrogen_bonds_accepted": 0, "angle_from_the_leaving_atom": 121}, {"atoms": "Si2–O11", "group": "OH₂", "length_ang": 2.029, "bond_order": 0.31, "charge": -0.69, "hydrogen_bonds_accepted": 0, "angle_from_the_leaving_atom": 84}]}, {"point": "saddle 2", "what": "Between the two ends of its descents, H24 moves from O9 to O5 and H27 moves from O11 to O10.", "unstable_mode_per_cm": "425i", "that_mode_mostly_changes": ["O9–H24", "O5–H24"], "free_energy_at_25_C_kJ_per_mol": {"ωB97M-V": 91.4, "PBE0-D3(BJ)": 90.0, "r²SCAN-D4": 82.5, "LC-ωPBE-D3(BJ)": 86.9, "CCSD(T)": 104.0, "ωB97M-V in C-PCM": 106.9}, "energy_without_thermal_terms_by_ωB97M-V_kJ_per_mol": 23.3, "centre": "Si2", "centre's_charge": 1.93, "centre's_neighbours": [{"atoms": "Si2–O7", "group": "O(Si), which leaves", "length_ang": 1.637, "bond_order": 0.72, "charge": -1.01, "hydrogen_bonds_accepted": 0}, {"atoms": "Si2–F1", "group": "F", "length_ang": 1.694, "bond_order": 0.52, "charge": -0.62, "hydrogen_bonds_accepted": 0, "angle_from_the_leaving_atom": 94}, {"atoms": "Si2–O3", "group": "O(Si)", "length_ang": 1.642, "bond_order": 0.7, "charge": -1.0, "hydrogen_bonds_accepted": 0, "angle_from_the_leaving_atom": 122}, {"atoms": "Si2–O5", "group": "OH(Si)", "length_ang": 1.806, "bond_order": 0.47, "charge": -0.89, "hydrogen_bonds_accepted": 0, "angle_from_the_leaving_atom": 91}, {"atoms": "Si2–O11", "group": "OH₂", "length_ang": 1.742, "bond_order": 0.55, "charge": -0.71, "hydrogen_bonds_accepted": 0, "angle_from_the_leaving_atom": 117}], "other_changing_bonds": [{"atoms": "O5–H24", "length_ang": 1.168, "bond_order": 0.45}, {"atoms": "O9–H24", "length_ang": 1.25, "bond_order": 0.38}, {"atoms": "O10–H27", "length_ang": 1.355, "bond_order": 0.29}, {"atoms": "O11–H27", "length_ang": 1.094, "bond_order": 0.53}]}, {"point": "intermediate 2", "what": "an adduct", "molecules": "Si₄H₁₁O₄F + H₃O⁺ + 2 H₂O", "free_energy_at_25_C_kJ_per_mol": {"ωB97M-V": 81.5, "PBE0-D3(BJ)": 82.1, "r²SCAN-D4": 78.0, "LC-ωPBE-D3(BJ)": 80.9, "CCSD(T)": 92.4, "ωB97M-V in C-PCM": 90.6}, "energy_without_thermal_terms_by_ωB97M-V_kJ_per_mol": 0.7, "note": "It's the same molecule as intermediate 3, but for its conformer and any protons away from the centre, with a like group named as the one that leaves. So no saddle need be crossed between them.", "centre": "Si2", "centre's_charge": 1.93, "centre's_neighbours": [{"atoms": "Si2–O7", "group": "O(Si), which leaves", "length_ang": 1.641, "bond_order": 0.71, "charge": -1.02, "hydrogen_bonds_accepted": 0}, {"atoms": "Si2–F1", "group": "F", "length_ang": 1.693, "bond_order": 0.52, "charge": -0.62, "hydrogen_bonds_accepted": 0, "angle_from_the_leaving_atom": 95}, {"atoms": "Si2–O3", "group": "O(Si)", "length_ang": 1.646, "bond_order": 0.69, "charge": -1.01, "hydrogen_bonds_accepted": 0, "angle_from_the_leaving_atom": 120}, {"atoms": "Si2–O5", "group": "OH(Si)", "length_ang": 1.904, "bond_order": 0.37, "charge": -0.83, "hydrogen_bonds_accepted": 0, "angle_from_the_leaving_atom": 88}, {"atoms": "Si2–O11", "group": "OH", "length_ang": 1.677, "bond_order": 0.67, "charge": -0.84, "hydrogen_bonds_accepted": 1, "angle_from_the_leaving_atom": 118}]}, {"point": "intermediate 3", "what": "an adduct", "molecules": "Si₄H₁₁O₄F + H₃O⁺ + 2 H₂O", "free_energy_at_25_C_kJ_per_mol": {"ωB97M-V": 82.3, "PBE0-D3(BJ)": 82.2, "r²SCAN-D4": 79.5, "LC-ωPBE-D3(BJ)": 80.9, "CCSD(T)": 94.3, "ωB97M-V in C-PCM": 93.1}, "energy_without_thermal_terms_by_ωB97M-V_kJ_per_mol": 1.3, "note": "It's the same molecule as intermediate 2, but for its conformer and any protons away from the centre, with a like group named as the one that leaves. So no saddle need be crossed between them.", "centre": "Si2", "centre's_charge": 1.94, "centre's_neighbours": [{"atoms": "Si2–O7", "group": "OH(Si), which leaves", "length_ang": 1.972, "bond_order": 0.33, "charge": -0.83, "hydrogen_bonds_accepted": 0}, {"atoms": "Si2–F1", "group": "F", "length_ang": 1.676, "bond_order": 0.54, "charge": -0.62, "hydrogen_bonds_accepted": 0, "angle_from_the_leaving_atom": 176}, {"atoms": "Si2–O3", "group": "O(Si)", "length_ang": 1.643, "bond_order": 0.69, "charge": -1.01, "hydrogen_bonds_accepted": 0, "angle_from_the_leaving_atom": 83}, {"atoms": "Si2–O5", "group": "O(Si)", "length_ang": 1.633, "bond_order": 0.72, "charge": -1.01, "hydrogen_bonds_accepted": 0, "angle_from_the_leaving_atom": 89}, {"atoms": "Si2–O9", "group": "OH", "length_ang": 1.675, "bond_order": 0.68, "charge": -0.84, "hydrogen_bonds_accepted": 1, "angle_from_the_leaving_atom": 84}]}, {"point": "saddle 3", "what": "Between the two ends of its descents, Si2–O7 breaks.", "unstable_mode_per_cm": "117i", "that_mode_mostly_changes": ["Si2–O7"], "free_energy_at_25_C_kJ_per_mol": {"ωB97M-V": 79.2, "PBE0-D3(BJ)": 80.9, "r²SCAN-D4": 77.8, "LC-ωPBE-D3(BJ)": 80.6, "CCSD(T)": 91.2, "ωB97M-V in C-PCM": 88.1}, "energy_without_thermal_terms_by_ωB97M-V_kJ_per_mol": 2.8, "note": "By ωB97M-V, with the thermal terms, it lies under a neighbouring minimum, and so is no barrier from that side.", "centre": "Si2", "centre's_charge": 1.97, "centre's_neighbours": [{"atoms": "Si2–O7", "group": "OH(Si), which leaves", "length_ang": 2.268, "bond_order": 0.19, "charge": -0.86, "hydrogen_bonds_accepted": 0}, {"atoms": "Si2–F1", "group": "F", "length_ang": 1.645, "bond_order": 0.58, "charge": -0.6, "hydrogen_bonds_accepted": 0, "angle_from_the_leaving_atom": 177}, {"atoms": "Si2–O3", "group": "O(Si)", "length_ang": 1.617, "bond_order": 0.75, "charge": -1.01, "hydrogen_bonds_accepted": 0, "angle_from_the_leaving_atom": 84}, {"atoms": "Si2–O5", "group": "O(Si)", "length_ang": 1.623, "bond_order": 0.71, "charge": -1.01, "hydrogen_bonds_accepted": 0, "angle_from_the_leaving_atom": 79}, {"atoms": "Si2–O11", "group": "OH", "length_ang": 1.658, "bond_order": 0.7, "charge": -0.85, "hydrogen_bonds_accepted": 1, "angle_from_the_leaving_atom": 80}]}, {"point": "the products' complex", "molecules": "Si₃H₇O₃F + SiH₄O + H₃O⁺ + 2 H₂O", "energy_without_thermal_terms_by_ωB97M-V_kJ_per_mol": -18.4, "centre": "Si2", "centre's_charge": 2.01, "centre's_neighbours": [{"atoms": "Si2–O7", "group": "OH(Si), which leaves", "length_ang": 3.613, "bond_order": 0, "charge": -0.86, "hydrogen_bonds_accepted": 1}, {"atoms": "Si2–F1", "group": "F", "length_ang": 1.606, "bond_order": 0.63, "charge": -0.58, "hydrogen_bonds_accepted": 0}, {"atoms": "Si2–O3", "group": "O(Si)", "length_ang": 1.602, "bond_order": 0.76, "charge": -1.02, "hydrogen_bonds_accepted": 0}, {"atoms": "Si2–O5", "group": "O(Si)", "length_ang": 1.607, "bond_order": 0.75, "charge": -1.01, "hydrogen_bonds_accepted": 0}, {"atoms": "Si2–O12", "group": "OH", "length_ang": 1.625, "bond_order": 0.76, "charge": -0.9, "hydrogen_bonds_accepted": 1}]}], "barrier": {"range_over_the_methods_kJ_per_mol": 24.4, "that_range_as_percent_of_ωB97M-V's_barrier": 27, "by_ωB97M-V_it_runs": "from the separate reactants to saddle 2", "its_parts_by_ωB97M-V_kJ_per_mol": {"energy_in_a_vacuum": 44.8, "the_continuum": -21.6, "zero_point_energy": 2.4, "thermal_enthalpy": -7.0, "minus_T_times_entropy": 72.8}, "the_same_rise_by_the_structures'_B3LYP-D4_kJ_per_mol": 100.0}, "rates": [{"celsius": 25, "barrier_by_ωB97M-V_kJ_per_mol": 91.4, "log10_of_the_rate_per_second_with_1_mol_per_L_of_etchant": {"ωB97M-V": -3.2, "PBE0-D3(BJ)": -3.0, "r²SCAN-D4": -1.7, "LC-ωPBE-D3(BJ)": -2.4, "CCSD(T)": -5.4, "ωB97M-V in C-PCM": -5.9}, "log10_of_the_dilute_rate_constant_from_the_separate_reactants_by_ωB97M-V_L_per_mol_s": -3.2}, {"celsius": 80, "barrier_by_ωB97M-V_kJ_per_mol": 103.8, "log10_of_the_rate_per_second_with_1_mol_per_L_of_etchant": {"ωB97M-V": -2.5, "PBE0-D3(BJ)": -2.3, "r²SCAN-D4": -1.2, "LC-ωPBE-D3(BJ)": -1.8, "CCSD(T)": -4.3, "ωB97M-V in C-PCM": -4.8}}, {"celsius": 160, "barrier_by_ωB97M-V_kJ_per_mol": 121.3, "log10_of_the_rate_per_second_with_1_mol_per_L_of_etchant": {"ωB97M-V": -1.7, "PBE0-D3(BJ)": -1.5, "r²SCAN-D4": -0.6, "LC-ωPBE-D3(BJ)": -1.1, "CCSD(T)": -3.2, "ωB97M-V in C-PCM": -3.5}}], "another_path": {"mechanism": "associative: the centre takes a new group, and the bond breaks afterwards", "points": ["the reactants' complex", "saddle 1", "intermediate 1", {"point": "saddle 4", "what": "Between the two ends of its descents, H23 moves from O11 to O7.", "unstable_mode_per_cm": "428i", "that_mode_mostly_changes": ["O7–H23", "O11–H23"], "free_energy_at_25_C_kJ_per_mol": {"ωB97M-V": 92.6, "PBE0-D3(BJ)": 91.2, "r²SCAN-D4": 85.2, "LC-ωPBE-D3(BJ)": 90.0, "CCSD(T)": 103.6, "ωB97M-V in C-PCM": 106.2}, "energy_without_thermal_terms_by_ωB97M-V_kJ_per_mol": 17.9, "centre": "Si2", "centre's_charge": 1.94, "centre's_neighbours": [{"atoms": "Si2–O7", "group": "O(Si), which leaves", "length_ang": 1.817, "bond_order": 0.47, "charge": -0.92, "hydrogen_bonds_accepted": 1}, {"atoms": "Si2–F1", "group": "F", "length_ang": 1.686, "bond_order": 0.52, "charge": -0.63, "hydrogen_bonds_accepted": 0, "angle_from_the_leaving_atom": 173}, {"atoms": "Si2–O3", "group": "O(Si)", "length_ang": 1.64, "bond_order": 0.72, "charge": -1.01, "hydrogen_bonds_accepted": 0, "angle_from_the_leaving_atom": 93}, {"atoms": "Si2–O5", "group": "O(Si)", "length_ang": 1.65, "bond_order": 0.69, "charge": -1.01, "hydrogen_bonds_accepted": 0, "angle_from_the_leaving_atom": 88}, {"atoms": "Si2–O9", "group": "OH₂", "length_ang": 1.735, "bond_order": 0.56, "charge": -0.7, "hydrogen_bonds_accepted": 0, "angle_from_the_leaving_atom": 87}], "other_changing_bonds": [{"atoms": "O7–H23", "length_ang": 1.246, "bond_order": 0.38}, {"atoms": "O11–H23", "length_ang": 1.174, "bond_order": 0.45}]}, {"point": "intermediate 4", "what": "an adduct", "molecules": "Si₄H₁₂O₄F⁺ + 3 H₂O", "free_energy_at_25_C_kJ_per_mol": {"ωB97M-V": 84.2, "PBE0-D3(BJ)": 86.3, "r²SCAN-D4": 80.8, "LC-ωPBE-D3(BJ)": 84.0, "CCSD(T)": 92.7, "ωB97M-V in C-PCM": 89.2}, "energy_without_thermal_terms_by_ωB97M-V_kJ_per_mol": 9.7, "centre": "Si2", "centre's_charge": 1.94, "centre's_neighbours": [{"atoms": "Si2–O7", "group": "OH(Si), which leaves", "length_ang": 1.886, "bond_order": 0.4, "charge": -0.83, "hydrogen_bonds_accepted": 0}, {"atoms": "Si2–F1", "group": "F", "length_ang": 1.679, "bond_order": 0.53, "charge": -0.61, "hydrogen_bonds_accepted": 0, "angle_from_the_leaving_atom": 175}, {"atoms": "Si2–O3", "group": "O(Si)", "length_ang": 1.64, "bond_order": 0.7, "charge": -1.0, "hydrogen_bonds_accepted": 0, "angle_from_the_leaving_atom": 85}, {"atoms": "Si2–O5", "group": "O(Si)", "length_ang": 1.634, "bond_order": 0.72, "charge": -1.01, "hydrogen_bonds_accepted": 0, "angle_from_the_leaving_atom": 88}, {"atoms": "Si2–O10", "group": "OH₂", "length_ang": 1.707, "bond_order": 0.59, "charge": -0.73, "hydrogen_bonds_accepted": 0, "angle_from_the_leaving_atom": 86}]}, {"point": "saddle 5", "what": "Between the two ends of its descents, H22 moves from O9 to O10.", "unstable_mode_per_cm": "443i", "that_mode_mostly_changes": ["O9–H22", "O10–H22"], "free_energy_at_25_C_kJ_per_mol": {"ωB97M-V": 79.5, "PBE0-D3(BJ)": 80.6, "r²SCAN-D4": 74.6, "LC-ωPBE-D3(BJ)": 78.9, "CCSD(T)": 89.9, "ωB97M-V in C-PCM": 87.2}, "energy_without_thermal_terms_by_ωB97M-V_kJ_per_mol": 12.3, "note": "By ωB97M-V, with the thermal terms, it lies under a neighbouring minimum, and so is no barrier from that side.", "centre": "Si2", "centre's_charge": 1.94, "centre's_neighbours": [{"atoms": "Si2–O7", "group": "OH(Si), which leaves", "length_ang": 1.91, "bond_order": 0.38, "charge": -0.82, "hydrogen_bonds_accepted": 0}, {"atoms": "Si2–F1", "group": "F", "length_ang": 1.685, "bond_order": 0.53, "charge": -0.61, "hydrogen_bonds_accepted": 0, "angle_from_the_leaving_atom": 177}, {"atoms": "Si2–O3", "group": "O(Si)", "length_ang": 1.643, "bond_order": 0.69, "charge": -1.01, "hydrogen_bonds_accepted": 0, "angle_from_the_leaving_atom": 84}, {"atoms": "Si2–O5", "group": "O(Si)", "length_ang": 1.637, "bond_order": 0.72, "charge": -1.02, "hydrogen_bonds_accepted": 0, "angle_from_the_leaving_atom": 88}, {"atoms": "Si2–O9", "group": "OH", "length_ang": 1.685, "bond_order": 0.64, "charge": -0.79, "hydrogen_bonds_accepted": 1, "angle_from_the_leaving_atom": 87}], "other_changing_bonds": [{"atoms": "O9–H22", "length_ang": 1.217, "bond_order": 0.4}, {"atoms": "O10–H22", "length_ang": 1.195, "bond_order": 0.43}], "other_imaginary_modes_counted_as_real_per_cm": ["35i"]}, "intermediate 3", "saddle 3", "the products' complex"], "barrier_at_25_C_kJ_per_mol": {"ωB97M-V": 92.6, "PBE0-D3(BJ)": 91.2, "r²SCAN-D4": 85.2, "LC-ωPBE-D3(BJ)": 90.0, "CCSD(T)": 103.6, "ωB97M-V in C-PCM": 106.2}}, "net_reaction": {"about": "That bond's reaction with the neutral reagent, between separate molecules in the continuum with no explicit water, each at 1 mol/L but for water, which is pure. Against eight measured equilibria, ωB97M-V's net reactions are 28 kJ/mol (109%) too favourable for the four in which HF replaces a borate's OH, and 6 (47%) off on average for the rest.", "smiles": "F[Si](O[SiH3])(O[SiH3])O[SiH3] + O >> O[SiH3] + O[Si](F)(O[SiH3])O[SiH3]", "free_energy_at_25_C_kJ_per_mol": {"ωB97M-V": 5.2, "PBE0-D3(BJ)": 6.0, "r²SCAN-D4": 4.6, "LC-ωPBE-D3(BJ)": 7.8, "CCSD(T)": 7.5, "ωB97M-V in C-PCM": 6.1}, "energy_without_thermal_terms_by_ωB97M-V_kJ_per_mol": 18.9}, "other_saddles_or_held_points": {"about": "These are the structures' own B3LYP-D4 energies, with no thermal terms, above the reactants' complex. None is on the paths above.", "list": [{"between": ["intermediate 2", "an adduct"], "is_a_saddle": true, "energy_kJ_per_mol": 65.7, "changing_bonds_ang": ["O–H 2.13"]}, {"between": ["intermediate 3", "intermediate 1"], "is_a_saddle": true, "energy_kJ_per_mol": 67.2, "changing_bonds_ang": ["O–H 1.94", "O–H 1.08", "O–H 1.38"]}, {"between": ["the reactants' complex", "intermediate 4"], "is_a_saddle": true, "energy_kJ_per_mol": 80.3, "changing_bonds_ang": ["Si–O 2.31", "O–H 1.42", "O–H 1.07"]}, {"between": ["the products' complex", "intermediate 1"], "is_a_saddle": true, "energy_kJ_per_mol": 81.9, "changing_bonds_ang": ["Si–O 2.33", "O–H 1.31", "O–H 1.12"]}]}, "starts_in_the_search": 30900, "series": ["Si–OSiH₃, with F or OSiH₃ on the centre, in which what changes is the number of OSiH₃ groups on the centre", "Si(OSiH₃)₂R–OSiH₃, in which what changes is the group R on the centre", "Si(OSiH₃)₂F–OSiH₃ with each etchant"], "structures_ang": {"the separate cluster": ["F -1.086 2.367 -0.563", "Si -0.433 0.937 -0.238", "O 0.934 1.213 0.558", "Si 2.558 0.988 0.772", "O -1.490 0.125 0.658", "Si -1.911 -0.629 2.069", "O -0.168 0.209 -1.644", "Si -0.313 -1.086 -2.662", "H 3.202 2.317 0.859", "H 2.765 0.236 2.030", "H 3.104 0.226 -0.376", "H -2.403 -1.984 1.737", "H -2.980 0.158 2.723", "H -0.724 -0.715 2.952", "H 1.004 -1.755 -2.765", "H -0.735 -0.583 -3.988", "H -1.322 -2.026 -2.122"], "the reactants' complex": ["F -2.533 2.401 -1.138", "Si -1.725 1.185 -0.469", "O -2.422 0.890 0.943", "Si -2.920 -0.054 2.204", "O -1.798 -0.028 -1.510", "Si -1.818 -1.616 -1.964", "O -0.197 1.699 -0.288", "Si 0.852 2.269 0.877", "O -0.042 -1.378 0.942", "O 3.952 -0.293 0.799", "O 1.481 0.592 -2.385", "O 2.007 -1.202 -0.628", "H -3.261 -1.407 1.712", "H -4.116 0.590 2.792", "H -1.839 -0.128 3.211", "H -2.602 -1.708 -3.216", "H -2.455 -2.429 -0.904", "H -0.433 -2.076 -2.200", "H 0.804 1.372 2.053", "H 2.200 2.267 0.273", "H 0.452 3.641 1.261", "H 4.814 -0.671 0.559", "H 0.221 -1.034 1.811", "H -0.299 -2.299 1.109", "H 0.825 1.137 -1.911", "H 4.055 0.666 0.684", "H 1.019 0.255 -3.169", "H 1.792 -0.515 -1.360", "H 2.788 -0.841 -0.077", "H 1.196 -1.283 -0.013"], "saddle 1": ["F 0.194 -1.435 -1.962", "Si 0.254 -0.011 -1.121", "O 1.346 -0.434 0.002", "Si 2.333 -1.701 0.390", "O 0.707 0.983 -2.319", "Si 0.992 0.961 -3.947", "O -1.311 0.023 -0.641", "Si -2.532 1.152 -0.535", "O -0.150 -1.298 2.850", "O 0.285 1.954 0.013", "O -1.678 -2.150 1.083", "O 0.067 1.267 2.686", "H 1.540 -2.938 0.576", "H 3.024 -1.349 1.649", "H 3.327 -1.908 -0.691", "H -0.220 0.503 -4.667", "H 2.126 0.056 -4.252", "H 1.327 2.345 -4.350", "H -2.556 1.746 0.820", "H -3.793 0.414 -0.772", "H -2.351 2.196 -1.566", "H -1.645 -1.484 0.361", "H -0.811 -1.672 2.099", "H -0.089 -0.276 2.796", "H 1.080 2.473 -0.187", "H 0.298 1.796 0.985", "H -1.340 -2.975 0.698", "H 0.799 1.577 3.246", "H -0.723 1.718 3.030", "H -0.502 -1.534 3.727"], "intermediate 1": ["F -0.819 -0.563 2.101", "Si -0.255 -0.891 0.552", "O -1.432 -0.006 -0.198", "Si -2.431 -0.207 -1.513", "O 1.202 -0.176 0.762", "Si 2.019 0.564 1.992", "O -0.408 -2.515 0.661", "Si -0.902 -3.610 1.796", "O 1.410 0.943 -2.414", "O 1.180 2.841 -0.656", "O 0.379 -1.303 -1.331", "O -1.025 2.658 0.461", "H -3.660 0.567 -1.229", "H -2.757 -1.640 -1.684", "H -1.781 0.323 -2.733", "H 3.323 1.000 1.444", "H 1.270 1.742 2.491", "H 2.241 -0.389 3.106", "H -2.318 -3.374 2.162", "H -0.762 -4.953 1.187", "H -0.051 -3.520 3.006", "H 0.922 1.148 -3.230", "H 2.339 0.855 -2.688", "H 1.258 2.111 -1.364", "H 0.223 2.783 -0.170", "H 1.258 3.703 -1.102", "H 0.827 -0.533 -1.774", "H 0.984 -2.061 -1.395", "H -0.936 2.782 1.420", "H -1.297 1.720 0.336"], "saddle 2": ["F 0.873 -1.435 -1.810", "Si 0.608 -0.248 -0.631", "O 2.184 0.212 -0.591", "Si 3.599 -0.152 -1.368", "O 0.306 0.828 0.788", "Si 1.484 1.628 1.695", "O -0.519 0.552 -1.508", "Si -1.330 0.346 -2.932", "O -2.002 1.053 1.469", "O -0.728 -1.442 2.721", "O 0.040 -1.534 0.398", "O -3.336 -0.853 0.254", "H 3.962 -1.570 -1.143", "H 4.638 0.730 -0.790", "H 3.469 0.108 -2.821", "H 2.151 2.669 0.889", "H 0.716 2.256 2.794", "H 2.454 0.660 2.244", "H -0.395 0.425 -4.080", "H -2.323 1.441 -3.025", "H -2.029 -0.961 -2.948", "H -1.251 -0.633 2.860", "H -2.365 1.925 1.245", "H -0.811 0.968 1.100", "H 0.015 -1.384 3.345", "H 0.001 -2.441 0.051", "H -0.286 -1.470 1.440", "H -3.873 -0.561 -0.500", "H -2.552 0.365 0.975", "H -2.700 -1.483 -0.121"], "intermediate 2": ["F 1.052 -1.923 -1.850", "Si 0.503 -0.637 -0.895", "O 1.996 0.027 -0.704", "Si 3.540 -0.245 -1.229", "O -0.072 0.771 0.251", "Si 0.934 1.923 0.993", "O -0.529 -0.054 -2.029", "Si -0.993 -0.446 -3.563", "O -2.099 0.364 3.198", "O -0.323 -1.320 2.795", "O -0.106 -1.669 0.279", "O -2.634 0.993 0.587", "H 4.379 0.830 -0.654", "H 3.598 -0.190 -2.709", "H 4.023 -1.564 -0.758", "H 1.607 2.751 -0.025", "H -0.009 2.746 1.781", "H 1.892 1.240 1.881", "H 0.166 -0.403 -4.486", "H -1.997 0.559 -3.982", "H -1.603 -1.797 -3.596", "H -0.226 -1.443 1.778", "H -2.431 0.628 2.305", "H -2.859 -0.016 3.667", "H -1.088 -0.595 2.988", "H 0.522 -0.978 3.137", "H -0.027 -2.614 0.071", "H -3.139 0.335 0.081", "H -3.001 1.857 0.335", "H -1.076 0.873 0.354"], "intermediate 3": ["F -2.341 1.949 0.943", "Si -1.039 0.930 0.662", "O -1.851 -0.463 0.977", "Si -3.340 -0.941 1.511", "O -0.093 1.578 1.825", "Si 1.115 1.220 2.887", "O 0.426 -0.309 0.206", "Si 0.322 -2.001 0.252", "O -0.841 1.459 -0.915", "O 1.931 -0.571 -3.098", "O -0.469 0.014 -3.006", "O 2.598 0.724 -0.796", "H -4.388 -0.534 0.545", "H -3.300 -2.417 1.614", "H -3.625 -0.350 2.839", "H 0.986 2.143 4.037", "H 0.990 -0.182 3.354", "H 2.436 1.411 2.245", "H 0.055 -2.454 1.629", "H -0.704 -2.475 -0.697", "H 1.664 -2.451 -0.183", "H -1.418 2.199 -1.160", "H 1.271 0.102 -0.170", "H -0.612 0.572 -2.159", "H 2.362 -0.214 -3.892", "H 2.328 -0.094 -2.328", "H 0.572 -0.257 -3.071", "H -0.999 -0.799 -2.920", "H 2.565 1.693 -0.845", "H 3.399 0.516 -0.287"], "saddle 3": ["F -2.390 -2.224 -0.856", "Si -1.224 -1.255 -0.216", "O -0.639 -2.268 0.899", "Si 0.193 -2.328 2.327", "O -2.126 -0.006 0.293", "Si -3.691 0.513 0.422", "O 0.391 0.132 0.566", "Si 0.075 1.640 1.217", "O 2.916 -0.412 -0.121", "O 2.670 1.725 -1.762", "O -0.338 -1.023 -1.598", "O 0.418 1.241 -2.621", "H -0.258 -1.251 3.236", "H -0.103 -3.647 2.930", "H 1.648 -2.214 2.082", "H -3.652 1.849 1.054", "H -4.303 0.603 -0.924", "H -4.464 -0.429 1.264", "H 1.383 2.220 1.603", "H -0.783 1.493 2.410", "H -0.577 2.515 0.217", "H 1.331 -0.093 0.326", "H 3.554 -0.422 0.611", "H 3.017 -1.270 -0.565", "H 0.112 0.373 -2.192", "H 2.901 0.955 -1.182", "H 3.328 1.737 -2.476", "H -0.610 -1.576 -2.351", "H 1.417 1.478 -2.252", "H -0.196 1.943 -2.341"], "the products' complex": ["F 2.495 -0.531 -2.625", "Si 1.441 -0.346 -1.428", "O 2.069 -0.954 -0.086", "Si 2.981 -1.066 1.284", "O 0.119 -1.144 -1.870", "Si -1.013 -2.309 -1.571", "O -1.014 0.232 1.159", "Si -1.142 -0.943 2.335", "O 0.820 2.191 1.156", "O -1.240 2.078 -2.344", "O -2.676 1.150 -0.548", "O 1.170 1.253 -1.330", "H 2.840 -2.436 1.820", "H 2.491 -0.075 2.270", "H 4.397 -0.788 0.950", "H -0.749 -2.927 -0.251", "H -0.929 -3.331 -2.638", "H -2.351 -1.677 -1.577", "H -2.357 -1.713 1.998", "H 0.049 -1.822 2.316", "H -1.269 -0.317 3.673", "H 0.482 3.095 1.261", "H 1.562 2.112 1.779", "H -0.336 0.954 1.253", "H -2.079 1.562 -1.338", "H -0.317 1.867 -2.061", "H -3.217 0.429 -0.916", "H -2.040 0.739 0.148", "H 1.109 1.670 -0.429", "H -1.294 3.047 -2.390"], "saddle 4": ["F -0.497 -1.060 -2.140", "Si -0.342 -0.034 -0.812", "O -1.965 0.149 -0.663", "Si -3.095 1.120 0.039", "O 0.563 1.062 -1.650", "Si 1.142 1.261 -3.185", "O 0.002 0.939 0.684", "Si 0.901 2.364 0.689", "O 0.397 -1.377 0.000", "O 1.356 -1.644 2.417", "O -0.547 0.134 2.895", "O 0.706 -3.696 -0.932", "H -4.386 0.860 -0.637", "H -2.724 2.546 -0.119", "H -3.219 0.801 1.483", "H 2.061 0.154 -3.540", "H 1.881 2.544 -3.194", "H 0.028 1.318 -4.161", "H 0.876 2.788 2.109", "H 0.263 3.407 -0.140", "H 2.300 2.127 0.281", "H -0.133 -4.126 -1.165", "H -0.343 0.533 1.810", "H 0.796 -1.395 0.928", "H 2.256 -1.318 2.586", "H 1.359 -2.580 2.679", "H -1.448 -0.230 2.954", "H 0.090 -0.627 2.973", "H 0.494 -2.315 -0.441", "H 1.229 -3.703 -1.751"], "intermediate 4": ["F 2.184 -0.386 -0.305", "Si 0.506 -0.338 -0.341", "O 0.411 -0.241 -1.975", "Si 1.434 -0.207 -3.278", "O 0.287 -1.734 0.478", "Si 1.235 -2.886 1.193", "O -1.368 -0.132 -0.389", "Si -2.274 0.282 -1.775", "O -2.634 -0.315 1.852", "O 0.530 1.102 0.575", "O -1.439 2.188 1.651", "O 2.605 2.192 1.514", "H 2.226 -1.457 -3.336", "H 2.340 0.961 -3.187", "H 0.578 -0.092 -4.479", "H 0.321 -3.882 1.793", "H 2.076 -2.277 2.251", "H 2.099 -3.542 0.183", "H -3.640 0.463 -1.237", "H -2.247 -0.821 -2.751", "H -1.763 1.546 -2.334", "H -3.587 -0.491 1.792", "H -2.281 -0.977 2.469", "H -0.310 1.575 1.015", "H 1.415 1.511 0.933", "H -1.882 -0.278 0.479", "H -1.990 1.430 1.948", "H -1.178 2.663 2.457", "H 3.180 1.565 1.982", "H 3.165 2.577 0.819"], "saddle 5": ["F -0.367 2.091 -0.806", "Si -0.390 0.475 -0.330", "O -1.880 0.566 0.356", "Si -3.055 1.707 0.594", "O -0.171 -0.132 -1.834", "Si 0.076 0.459 -3.357", "O -0.421 -1.323 0.312", "Si -1.612 -1.975 1.340", "O 0.979 0.686 0.630", "O 2.496 -0.967 1.511", "O 2.265 2.941 0.685", "O 1.651 -2.808 -0.261", "H -4.148 1.038 1.333", "H -3.557 2.206 -0.708", "H -2.523 2.836 1.393", "H -1.086 1.269 -3.795", "H 0.234 -0.710 -4.252", "H 1.304 1.287 -3.399", "H -1.103 -3.335 1.626", "H -2.908 -2.051 0.642", "H -1.685 -1.181 2.579", "H 1.718 -0.153 1.111", "H 2.356 -1.765 0.934", "H 1.435 1.591 0.636", "H 0.329 -1.934 0.020", "H 2.259 -1.232 2.417", "H 2.431 3.241 1.594", "H 1.789 3.675 0.263", "H 1.579 -3.757 -0.067", "H 2.002 -2.746 -1.166"]}, "run_times": ["search by a learned potential (OrbMol-v2) plus a model of solvation, 3 runs (30 atoms): 828 to 1,134 s each on 32 vCPUs (AMD EPYC, Intel Xeon).", "convergence of saddles, with the descents to their ends, by B3LYP-D4 in C-PCM water, in PySCF, 15 runs (30 atoms): 697 to 6,327 s each on 16 vCPUs (AMD EPYC, Intel Xeon).", "relaxation of the lowest candidates by B3LYP-D4 in C-PCM water, in PySCF, 8 runs (30 atoms): 427 to 925 s each on 16 vCPUs (AMD EPYC).", "vibrations by B3LYP-D4 in C-PCM water, in PySCF, 11 runs (30 atoms): 673 to 1,129 s each on 32 vCPUs (AMD EPYC).", "def2-TZVPD single points in PySCF, in four functionals in SMD water, and in ωB97M-V also in C-PCM and a vacuum, 13 runs (30 atoms): 641 to 938 s each on 8 vCPUs (AMD EPYC, Intel Xeon).", "search by a learned potential (OrbMol-v2) plus a model of solvation, 3 runs (13 to 17 atoms): 109 to 310 s each on 16 vCPUs (AMD EPYC).", "relaxation of the lowest candidates by B3LYP-D4 in C-PCM water, in PySCF (17 atoms): 213 s on 8 vCPUs (AMD EPYC).", "vibrations by B3LYP-D4 in C-PCM water, in PySCF, 2 runs (14 to 17 atoms): 130 to 227 s each on 16 vCPUs (AMD EPYC).", "relaxation of the lowest candidates by B3LYP-D4 in C-PCM water, in PySCF, 4 runs (3 to 14 atoms): 17 to 327 s each on 4 vCPUs (AMD EPYC).", "vibrations by B3LYP-D4 in C-PCM water, in PySCF, 3 runs (3 to 13 atoms): 7 to 149 s each on 4 vCPUs (AMD EPYC, Intel Xeon).", "search by a learned potential (OrbMol-v2) plus a model of solvation, 2 runs (3 to 6 atoms): 10 to 18 s each on 4 vCPUs (AMD EPYC).", "def2-TZVPD single points in PySCF, in four functionals in SMD water, and in ωB97M-V also in C-PCM and a vacuum, 5 runs (3 to 17 atoms): 18 to 256 s each on 4 vCPUs (AMD EPYC)."]}